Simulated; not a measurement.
{"formula": "Ta5Nb4Rh", "space_group": "P4/mmm", "property": "electric field gradients and quadrupole couplings", "method": {"name": "r²SCAN", "program": "dft", "known_error": "In our tests on 74 crystals, 83 quadrupole couplings of various elements lay typically 10% from the measured ones, and within 25% four times in five, though small ones can be far off."}, "notes": ["The gradients are for atoms at rest. Vzz is the tensor's principal value of largest size. A coupling is the size of eQVzz/h, for the isotope's tabulated quadrupole moment Q (Stone, IAEA, INDC(NDS)-0833, 2021). A site's number counts its element's sites in the structure's order.", "Spin–orbit coupling is left out, which can move the gradients at and beside Ta. In our tests it moved some heavy elements' by next to nothing, and Bi's in Bi₂Se₃ by over half."], "caution": "Some of these results are doubtful; see the notes after them.", "structure": {"cell": {"a": 3.275, "c": 16.37}, "sites": [["Ta", "1a", 0, 0, 0], ["Ta", "2g", 0, 0, 0.2057], ["Ta", "2g", 0, 0, 0.4046], ["Nb", "2h", 0.5, 0.5, 0.1016], ["Nb", "2h", 0.5, 0.5, 0.3051], ["Rh", "1d", 0.5, 0.5, 0.5]], "relaxed_in": "r²SCAN", "starting_structure": "a calculated one from the Alexandria database"}, "values": {"sites": {"Ta1": {"Vzz_1e21_V_per_m2": 2.49, "asymmetry": 0.0, "isotope": "181Ta", "quadrupole_coupling_size_MHz": 191, "highest_NQR_line_MHz": 40.9}, "Ta2": {"Vzz_1e21_V_per_m2": 1.64, "asymmetry": 0.0, "isotope": "181Ta", "quadrupole_coupling_size_MHz": 126, "highest_NQR_line_MHz": 27.0}, "Ta3": {"Vzz_1e21_V_per_m2": 1.68, "asymmetry": 0.0, "isotope": "181Ta", "quadrupole_coupling_size_MHz": 129, "highest_NQR_line_MHz": 27.6}, "Nb1": {"Vzz_1e21_V_per_m2": -0.41, "asymmetry": 0.0, "Vzz_axis": "along c", "isotope": "93Nb", "quadrupole_coupling_size_MHz": 3.21, "highest_NQR_line_MHz": 0.535}, "Nb2": {"Vzz_1e21_V_per_m2": 5.03, "asymmetry": 0.0, "Vzz_axis": "along c", "isotope": "93Nb", "quadrupole_coupling_size_MHz": 38.9, "highest_NQR_line_MHz": 6.49}, "Rh": {"Vzz_1e21_V_per_m2": -11.3, "asymmetry": 0.0}}}, "ground_state": {"method": "r²SCAN", "program": "dft", "energy_above_hull_meV_per_atom": 54, "magnetic_order": "none"}, "notes_on_the_results": {"notes": ["By Löwdin's projections, Nb1's d orbitals hold 4.41 electrons, and dxy + dx²−y² − (dxz + dyz)/2 − dz² is 0.00, with z along the axis of Vzz; Nb2's d orbitals hold 4.45 electrons, and dxy + dx²−y² − (dxz + dyz)/2 − dz² is +0.02, with z along the axis of Vzz. These counts move charge from anions to cations, so they compare only between sites with like neighbours, and to about 0.03 electron. A positive imbalance makes Vzz more positive, but uneven p orbitals, which aren't counted, often outweigh it.", "At Ta1, Ta2, Ta3 and Rh, a coarser mesh of k-points may change the gradient by up to a quarter, or by 0.04 × 10²¹ V/m² where it is small."]}, "run_times": {"this_property": ["r²SCAN single point with electric field gradients, 2 runs (10 atoms): 6 s (1,176 k-points) and 14 s (2,352 k-points) on 16 vCPUs (AMD EPYC).", "r²SCAN single point (10 atoms, 484 k-points): 20 s on 4 vCPUs (AMD EPYC).", "Together these used 6.7 vCPU-minutes."]}}